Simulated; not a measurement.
{"formula": "C17H19Co", "space_group": "P2_1", "property": "refractive index and optical absorption", "method": {"name": "r²SCAN+rVV10 by independent particles, moved to HSE06's gap, without excitons, local fields, phonons or spin–orbit coupling", "program": "dft"}, "notes": ["The onsets rest on HSE06's gap, which is too narrow in such crystals, and leave out excitons, which lower a real edge and so take back much of that error, or reverse it. In our two tests, that gap lay 0.3 and 0.4 eV above the measured edge of absorption.", "Coordinates of k are in the reciprocal axes of the conventional cell.", "The remaining notes are on the crystal's structure and ground state.", "In a crystal of molecules, the gap in r²SCAN+rVV10 was typically 35 to 45% narrower than by G₀W₀ in our tests."], "caution": "Some of these results are doubtful; see the notes after them.", "structure": {"cell": {"a": 6.934, "b": 7.703, "c": 12.315, "beta": 101.95}, "sites": [["Co", "2a", 0.0649, 0.0016, 0.2875], ["C", "2a", 0.0364, 0.486, 0.9713], ["C", "2a", 0.0494, 0.0825, 0.1245], ["C", "2a", 0.0504, 0.2655, 0.2757], ["C", "2a", 0.0622, 0.2753, 0.704], ["C", "2a", 0.0738, 0.6917, 0.8214], ["C", "2a", 0.0817, 0.3904, 0.6123], ["C", "2a", 0.1311, 0.8828, 0.4292], ["C", "2a", 0.1505, 0.7686, 0.3366], ["C", "2a", 0.203, 0.1923, 0.7964], ["C", "2a", 0.235, 0.5007, 0.013], ["C", "2a", 0.2467, 0.0905, 0.1889], ["C", "2a", 0.2469, 0.206, 0.2792], ["C", "2a", 0.2484, 0.4604, 0.5676], ["C", "2a", 0.2649, 0.949, 0.5304], ["C", "2a", 0.2789, 0.7027, 0.8676], ["C", "2a", 0.3138, 0.6736, 0.3022], ["C", "2a", 0.3557, 0.6101, 0.9618], ["H", "2a", 0.0055, 0.3545, 0.3335], ["H", "2a", 0.0546, 0.9014, 0.9899], ["H", "2a", 0.1271, 0.1447, 0.8599], ["H", "2a", 0.2015, 0.5719, 0.5138], ["H", "2a", 0.2026, 0.0648, 0.5613], ["H", "2a", 0.2779, 0.0819, 0.7669], ["H", "2a", 0.2891, 0.8522, 0.5973], ["H", "2a", 0.2857, 0.6602, 0.212], ["H", "2a", 0.3065, 0.3622, 0.5182], ["H", "2a", 0.3015, 0.4263, 0.0859], ["H", "2a", 0.3166, 0.284, 0.8358], ["H", "2a", 0.3307, 0.5427, 0.3373], ["H", "2a", 0.3701, 0.5014, 0.6342], ["H", "2a", 0.3723, 0.0208, 0.1717], ["H", "2a", 0.3733, 0.7843, 0.8288], ["H", "2a", 0.3745, 0.2384, 0.3427], ["H", "2a", 0.4087, 0.9835, 0.5137], ["H", "2a", 0.4537, 0.7414, 0.329], ["H", "2a", 0.5121, 0.6184, 0.9976]], "relaxed_in": "r²SCAN+rVV10", "starting_structure": "a measured one from the Crystallography Open Database"}, "values": {"refractive_index_at_long_wavelengths": 1.84, "electronic_permittivity": 3.37, "refractive_index_at_589_nm": 1.9, "refractive_index_at_589_nm_by_polarisation": {"at 15° from a": 1.83, "along b": 1.89, "at 27° from c": 1.97}, "birefringence_at_long_wavelengths": 0.105, "birefringence_at_589_nm": 0.134, "abbe_number": 18, "onset_of_direct_absorption_at_1_per_μm_eV": 3.52, "onset_above_band_gap_eV": 0.03, "onset_of_direct_absorption_at_10_per_μm_eV": 4.19, "direct_absorption_at_589_nm_per_μm": 0, "efficiency_of_an_ideal_solar_cell_0.5_μm_thick_by_direct_absorption_percent": 0.7}, "ground_state": {"method": "r²SCAN+rVV10", "program": "dft", "energy_above_hull_meV_per_atom": 171, "magnetic_order": "none"}, "notes_on_the_results": {"notes": ["The shift to HSE06's gap, of 1.07 eV, is probably set by d or f levels. It would then be false for the other transitions, and this spectrum far from the real one.", "Every transition is moved up by 1.07 eV, which makes the least direct gap 3.51 eV, as in HSE06. The band gap in HSE06 is 3.49 eV, and without phonons nothing is absorbed between the two.", "The transition across r²SCAN+rVV10's least direct gap, at a point near k = (0.26, 0, 0.03), is weak: its Kane energy 2|p|²/m is 0.01 eV, as a mean over polarisations. The first transition at that point whose mean Kane energy is 1 eV or more lies 1.53 eV higher.", "The polarisations' onsets lie close together: their spread, from where one reaches 1 per μm to where all do, is 0.08 eV.", "Up to 11 eV, the mean ε₂, smoothed by 0.1 eV, has 6 peaks, of which the lowest in energy and the most prominent are 4.2 at 4.4 eV, 3.4 at 5.8 eV, 3.2 at 6.9 eV and 2.7 at 7.5 eV.", "If this gap lies between the filled and the empty d levels of Co, HSE06 may overstate it, since in pyrite it sets such levels over 1 eV farther apart than GW does (Zhang and Jiang, 2021, Front. Chem. 9, 747972). The onsets would then be too high, and the index too low.", "The remaining notes are on the crystal's structure and ground state.", "Its volume ends 6% smaller than in the measured structure from which it began. The calculation leaves out thermal and zero-point expansion."], "on_the_method": {"known_error": "In our test on pyrite, in which so large a shift was set by d levels, this method put the edge of absorption over 1 eV too high."}}, "run_times": {"this_property": ["HSE06 single point with band energies (74 atoms, 16 k-points, bands at 5 k-points): 32 s on 32 vCPUs (AMD EPYC).", "r²SCAN+rVV10 single point with independent-particle optics (74 atoms, 30 k-points, 279 bands, k·p interpolation between the k-points): 3.6 min on 16 vCPUs (Intel Xeon).", "r²SCAN+rVV10 single point with independent-particle optics (74 atoms, 30 k-points, 1 k-point for the optics, 103 empty bands): 68 s on 16 vCPUs (Intel Xeon).", "Together these used 93 vCPU-minutes."]}}